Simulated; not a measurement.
{"formula": "BaCuB2O5", "space_group": "C2", "property": "formation and cohesive energy", "units": {"formation energy": "eV per atom", "cohesive energy": "eV per atom"}, "notes": ["The measured volume is a single paper's, mostly at room temperature, and other papers' can differ from it by 1 or 2%.", "These energies are for 0 K, without zero-point motion, and without spin–orbit coupling unless their method names it.", "The starting structure is a measured one from the Crystallography Open Database, with 9 atoms in the primitive cell.", "The ground states with a U are in r²SCAN+U (U = 3 eV on Cu).", "Each ground state has the lowest of a few collinear magnetic orders, which needn't be the real crystal's.", "A method without structure_from relaxed the crystal itself. Its time sums all of its runs on this crystal, with any search of magnetic orders. A method with structure_from starts from that ground state, whose runs its time leaves out, and so does one with relaxed_again_from, which then relaxes the crystal by its own method. Runs on elements and free atoms, which many crystals share, are mostly left out too. Machines differ, so like runs' times can differ severalfold. K-points are counted before symmetry."], "calculated": {"the local density approximation": [{"method": "LDA", "program": "dft", "notes": ["Its PAW files were made for PBE, and in tests two programs' LDA formation energies typically differed by 0.01 eV per atom, and by 0.02 in oxides."], "values": {"formation energy": -2.448}, "volume_above_measured_percent": -4.8, "magnetic_order": "antiferromagnetic", "vCPU_hours": 1.3, "longest_run": "LDA single point (18 atoms, 64 k-points, spin-polarised, light settings): 76 s on 4 vCPUs (Intel Xeon)"}], "GGAs": [{"method": "BLYP", "program": "dft", "values": {"formation energy": -2.342}, "volume_above_measured_percent": 9.2, "magnetic_order": "antiferromagnetic, undecided", "vCPU_hours": 1.0, "longest_run": "BLYP single point (9 atoms, 324 k-points, spin-polarised): 75 s on 4 vCPUs (Intel Xeon)"}, {"method": "PBE", "program": "dft", "values": {"formation energy": -2.198}, "volume_above_measured_percent": 5.0, "magnetic_order": "antiferromagnetic, undecided", "vCPU_hours": 1.3, "longest_run": "PBE single point with band energies (18 atoms, 160 k-points, bands at 158 k-points, spin-polarised): 76 s on 16 vCPUs (Intel Xeon)"}, {"method": "PBEsol", "program": "dft", "values": {"formation energy": -2.233}, "volume_above_measured_percent": -0.4, "magnetic_order": "antiferromagnetic, undecided", "vCPU_hours": 1.3, "longest_run": "PBEsol single point with band energies (18 atoms, 160 k-points, bands at 158 k-points, spin-polarised): 88 s on 16 vCPUs (Intel Xeon)"}, {"method": "revPBE", "program": "dft", "values": {"formation energy": -2.089}, "volume_above_measured_percent": 9.2, "magnetic_order": "antiferromagnetic, undecided", "vCPU_hours": 1.1, "longest_run": "revPBE single point (9 atoms, 320 k-points, spin-polarised): 86 s on 4 vCPUs (Intel Xeon)"}, {"method": "RPBE", "program": "dft", "values": {"formation energy": -2.088}, "volume_above_measured_percent": 10.5, "magnetic_order": "antiferromagnetic, undecided", "vCPU_hours": 1.8, "longest_run": "RPBE single point (18 atoms, 80 k-points, spin-polarised, light settings): 93 s on 4 vCPUs (Intel Xeon)"}], "GGAs with dispersion forces": [{"method": "PBE+D3", "program": "dft", "values": {"formation energy": -2.21}, "volume_above_measured_percent": 1.4, "magnetic_order": "antiferromagnetic, undecided", "vCPU_hours": 1.1, "longest_run": "PBE+D3 single point (9 atoms, 320 k-points, spin-polarised): 79 s on 4 vCPUs (Intel Xeon)"}, {"method": "revPBE+D3", "program": "dft", "values": {"formation energy": -2.105}, "volume_above_measured_percent": 2.0, "magnetic_order": "antiferromagnetic, undecided", "vCPU_hours": 1.1, "longest_run": "revPBE+D3 single point (9 atoms, 324 k-points, spin-polarised): 73 s on 4 vCPUs (Intel Xeon)"}], "meta-GGAs": [{"method": "r²SCAN", "program": "dft", "values": {"formation energy": -2.406, "cohesive energy": 6.02}, "volume_above_measured_percent": 0.9, "magnetic_order": "ferromagnetic, undecided", "vCPU_hours": 0.98, "longest_run": "r²SCAN single point (18 atoms, 32 k-points, spin-polarised, light settings): 49 s on 4 vCPUs (Intel Xeon)"}, {"method": "r²SCAN+D3", "program": "dft", "values": {"formation energy": -2.414}, "volume_above_measured_percent": -0.7, "magnetic_order": "ferromagnetic, undecided", "vCPU_hours": 1.2, "longest_run": "r²SCAN+D3 single point (18 atoms, 32 k-points, spin-polarised, light settings): 49 s on 4 vCPUs (Intel Xeon)"}, {"method": "r²SCAN+D4", "program": "dft", "values": {"formation energy": -2.422}, "volume_above_measured_percent": -0.1, "magnetic_order": "ferromagnetic, undecided", "vCPU_hours": 1.1, "longest_run": "r²SCAN+D4 single point (18 atoms, 32 k-points, spin-polarised, light settings): 55 s on 4 vCPUs (Intel Xeon)"}, {"method": "r²SCAN+rVV10", "program": "dft", "values": {"formation energy": -2.437, "cohesive energy": 6.13}, "volume_above_measured_percent": -1.3, "magnetic_order": "antiferromagnetic, undecided", "vCPU_hours": 1.3, "longest_run": "r²SCAN+rVV10 relaxation (9 atoms, 80 k-points, spin-polarised, 8 steps): 57 s on 16 vCPUs (AMD EPYC)"}], "functionals with a Hubbard U": [{"method": "r²SCAN+U", "program": "dft", "is_fitted_to_such_measurements": true, "notes": ["The reference energies of O₂, F₂, Cl₂ and each metal with a U, and most values of U, were fitted to measured formation enthalpies, which may have included this crystal's."], "values": {"formation energy": -2.491}, "volume_above_measured_percent": 0.9, "magnetic_order": "ferromagnetic, undecided", "vCPU_hours": 1.4, "longest_run": "r²SCAN+U single point (18 atoms, 32 k-points, spin-polarised, light settings): 51 s on 4 vCPUs (Intel Xeon)"}], "hybrid functionals": [{"method": "B3LYP", "program": "dft", "values": {"formation energy": -2.483}, "volume_above_measured_percent": 5.5, "magnetic_order": "ferromagnetic, undecided", "vCPU_hours": 8.7, "longest_run": "B3LYP relaxation (18 atoms, 24 k-points, spin-polarised, 8 steps): 12 min on 16 vCPUs (AMD EPYC)"}, {"method": "HSE06", "program": "dft", "values": {"formation energy": -2.341}, "volume_above_measured_percent": 2.2, "magnetic_order": "ferromagnetic, undecided", "vCPU_hours": 9.7, "longest_run": "HSE06 relaxation (18 atoms, 24 k-points, spin-polarised, 7 steps): 16 min on 16 vCPUs (AMD EPYC)"}, {"method": "HSE06+D3", "program": "dft", "values": {"formation energy": -2.356}, "volume_above_measured_percent": -2.0, "magnetic_order": "antiferromagnetic, undecided", "vCPU_hours": 9.9, "longest_run": "HSE06+D3 relaxation (18 atoms, 24 k-points, spin-polarised, 7 steps): 13 min on 16 vCPUs (Intel Xeon)"}, {"method": "HSEsol", "program": "dft", "values": {"formation energy": -2.384}, "volume_above_measured_percent": -1.6, "magnetic_order": "ferromagnetic, undecided", "vCPU_hours": 8.3, "longest_run": "HSEsol relaxation (18 atoms, 24 k-points, spin-polarised, 6 steps): 11 min on 16 vCPUs (AMD EPYC)"}, {"method": "PBE0", "program": "dft", "values": {"formation energy": -2.351}, "volume_above_measured_percent": 2.0, "magnetic_order": "ferromagnetic, undecided", "vCPU_hours": 14, "longest_run": "PBE0 relaxation (18 atoms, 24 k-points, spin-polarised, 7 steps): 30 min on 16 vCPUs (Intel Xeon)"}, {"method": "r²SCAN0", "program": "dft", "values": {"formation energy": -2.508}, "volume_above_measured_percent": -0.4, "magnetic_order": "ferromagnetic, undecided", "vCPU_hours": 8.3, "longest_run": "r²SCAN0 relaxation (18 atoms, 24 k-points, spin-polarised, 7 steps): 13 min on 16 vCPUs (AMD EPYC)"}, {"method": "r²SCANh", "program": "dft", "values": {"formation energy": -2.446}, "volume_above_measured_percent": 0.4, "magnetic_order": "ferromagnetic, undecided", "vCPU_hours": 9.5, "longest_run": "r²SCANh relaxation (18 atoms, 24 k-points, spin-polarised, 5 steps): 19 min on 16 vCPUs (Intel Xeon)"}]}}